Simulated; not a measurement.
{"formula": "PbRuF7", "space_group": "P-1", "property": "Mössbauer parameters", "of": {"nucleus": "99Ru"}, "method": {"name": "r²SCAN+rVV10", "program": "dft", "known_error": "In our tests its isomer shifts missed 11 measured ones by 0.06 mm/s on average, of a range of 1.9."}, "notes": ["The parameters are for atoms at rest. Velocities are for the γ ray of 89.4 keV. The coupling is eQVzz, for the excited level's tabulated quadrupole moment Q of +231 mb (Stone, IAEA, INDC(NDS)-0833, 2021).", "The hyperfine field rests on the calculated magnetic order, leaves out its orbital and dipolar parts, which can be as large, and isn't given as a value. In our tests on two oxides, with parallel spins, it was 0.9 and 2.9 times the measured one.", "The isomer shift is against Ru metal, from the density at the nucleus by a straight line that is fitted to the measured shifts of 11 sites. Four of those are complex ions, which we calculated in salts of our own choice. We haven't compared this nucleus's calculated couplings with measured ones.", "Spin–orbit coupling is left out, which can move the gradients at and beside Pb. In our tests it moved some heavy elements' by next to nothing, and Bi's in Bi₂Se₃ by over half.", "The gradients are those of the magnetic state, whose order, uneven filling of the orbitals or slight distortion can give a site a gradient or an asymmetry that the structure's symmetry forbids.", "The gradient at Ru depends on how its open d shell is filled, which spin–orbit coupling, left out here, can change. In our tests on four salts of Fe with nearly degenerate d orbitals, the splittings were mostly 1.6 to 3 times too large.", "The remaining notes are on the crystal's structure and ground state.", "Without a U, the gap in r²SCAN+rVV10 of a compound with moments on an open d shell can be several times too narrow.", "The magnetic orders were compared without spin–orbit coupling, which is strong on Ru, and can change which is lowest.", "r²SCAN+rVV10 can choose the wrong magnetic order, or give one to a crystal that really has none."], "values": {"sites": {"Ru": {"isomer_shift_mm_per_s": 0.07, "quadrupole_coupling_mm_per_s": 0.1, "Vzz_1e21_V_per_m2": 1.26, "asymmetry": 0.14, "Vzz_axis": "at 70° to its shortest bond (to F)", "contact_hyperfine_field_T": null}}}, "structure": {"cell": {"a": 4.646, "b": 7.303, "c": 7.463, "alpha": 106.45, "beta": 102.13, "gamma": 90.54}, "sites": [["Pb", "2i", 0.1702, 0.3517, 0.2925], ["Ru", "2i", 0.3509, 0.1848, 0.7831], ["F", "2i", 0.0519, 0.0573, 0.842], ["F", "2i", 0.1128, 0.1848, 0.5464], ["F", "2i", 0.2107, 0.4186, 0.8998], ["F", "2i", 0.2815, 0.5661, 0.5922], ["F", "2i", 0.3474, 0.685, 0.2735], ["F", "2i", 0.4153, 0.803, 0.9774], ["F", "2i", 0.484, 0.9501, 0.6707]], "relaxed_in": "r²SCAN+rVV10", "starting_structure": "a guess, made by putting other elements into another crystal's structure, and relaxing or resizing it with learned potentials"}, "ground_state": {"method": "r²SCAN+rVV10", "program": "dft", "energy_above_hull_meV_per_atom": 0, "magnetic_order": "antiferromagnetic"}, "notes_on_the_results": {"notes": ["At Ru the calculation gives a contact hyperfine field of size 56.6 T.", "By Löwdin's projections, Ru's d orbitals hold 5.58 electrons, and dxy + dx²−y² − (dxz + dyz)/2 − dz² is 0.00, with z along the axis of Vzz. These counts move charge from anions to cations, so they compare only between sites with like neighbours, and to about 0.03 electron. A positive imbalance makes Vzz more positive, but uneven p orbitals, which aren't counted, often outweigh it."]}, "run_times": {"this_property": ["r²SCAN+rVV10 single point with electric field gradients (36 atoms, 80 k-points, spin-polarised): 52 s on 16 vCPUs (Intel Xeon).", "r²SCAN+rVV10 single point (36 atoms, 80 k-points, spin-polarised): 78 s on 16 vCPUs (Intel Xeon).", "Together these used 35 vCPU-minutes."]}}